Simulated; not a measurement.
{"formula": "Sr2Zn4GaSn3", "space_group": "P-4m2", "property": "Bader charges", "method": {"name": "r²SCAN, with Bader's analysis of the density", "program": "our DFT code", "known_error": "In our tests on over 100 crystals, our DFT code's and VASP's mean charges of an element differed by 0.01 e in the median, and by about 0.3 e at most, in perchlorates, where our DFT code's match a calculation with all the electrons."}, "notes": ["Sites are numbered by element in the order of the structure's list, and are given only where an element's atoms differ by 0.05 e or more.", "A Bader charge is not an oxidation state: in a salt it's usually smaller, and in an alloy it also counts how the atoms share the space.", "Our own script averages the atoms' charges, and gives any maximum of the density on a bond between two like atoms of a non-metal or metalloid to those atoms.", "Electrons between the atoms, as in an electride, count as an atom's unless the density has a maximum there.", "The values leave out spin–orbit coupling."], "values": {"mean_charges_e": {"Sr": 1.39, "Zn": -0.13, "Ga": -0.33, "Sn": -0.64}, "charges_of_unlike_sites_e": {"Zn1": -0.01, "Zn2": -0.01, "Zn3": -0.25, "Sn1": -0.39, "Sn2": -0.76}, "mean_basin_volumes_Å3": {"Sr": 20.2, "Zn": 19.3, "Ga": 23.3, "Sn": 30.4}}, "structure": {"cell": {"a": 4.515, "c": 11.374}, "sites": [["Sr", "2g", 0, 0.5, 0.2515], ["Zn", "1a", 0, 0, 0], ["Zn", "1b", 0.5, 0.5, 0], ["Zn", "2g", 0, 0.5, 0.632], ["Ga", "1c", 0.5, 0.5, 0.5], ["Sn", "1d", 0, 0, 0.5], ["Sn", "2g", 0, 0.5, 0.8643]], "relaxed_in": "r²SCAN", "starting_structure": "a calculated one from the Alexandria database"}, "ground_state": {"method": "r²SCAN", "program": "our DFT code", "energy_above_hull_meV_per_atom": 8, "magnetic_order": "none"}, "run_times": {"this_property": ["Our DFT code, r²SCAN single point with Bader charges (10 atoms, 384 k-points): 44 s on 4 vCPUs (AMD EPYC)."]}}